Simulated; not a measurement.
{"formula": "CoS2", "space_group": "Pa-3", "property": "a first look at the mean thermal expansion and, from orthorhombic up, each axis's", "method": {"name": "quasi-harmonic phonons in a learned potential, starting from the crystal as relaxed in r²SCAN", "program": "the learned potential PET-OMat", "settings": {"potential": "PET-OMat"}, "run_in": "PET-OMat", "by_quantity": ["bulk modulus: PET-OMat, Reuss's bound at 300 K, on a structure that the potential relaxed and DFT didn't", "Grüneisen parameter, linear thermal expansion: PET-OMat, quasi-harmonic to first order, on a structure that the potential relaxed and DFT didn't, at 300 K", "heat capacity: PET-OMat, quasi-harmonic to first order, at constant pressure, on a structure that the potential relaxed and DFT didn't, at 300 K", "mean linear thermal expansion: PET-OMat, quasi-harmonic to first order, on a structure that the potential relaxed and DFT didn't"], "in_general": "The potential, not DFT, relaxes the crystal, whose phonons are calculated with it pulled and pushed. Grüneisen's relation gives the expansion, at the volume of 0 K. A potential's phonons can change erratically with strain. Which axis expands most is often wrong. The potential gives the forces and stresses. Our own scripts relax the crystal and take its compliance and force constants by finite differences, phonopy interpolates those, and the scripts sum over the modes.", "caveats": ["The ground state's runs didn't search the filling of the open d or f shell, so a state of lower energy, perhaps with a gap, may have been missed.", "This first-order formula was chosen here over the full quasi-harmonic one because it matched measured expansions better, and this crystal may have been among those compared."]}, "notes": ["Thermal expansion, quasi-harmonic to first order, in the learned potential PET-OMat, which learned PBE. The potential itself relaxed the crystal, to 13.96 Å³ per atom, and every value here is for that structure, which DFT didn't relax. The phonons are on a dense mesh, with the crystal pulled and pushed a little. It leaves out electrons, spins, defects, melting and other changes of phase, and any anharmonicity beyond the modes' shift with strain. PET-OMat takes no spins as input, and learned mostly from parallel ones."], "structure": {"cell": {"a": 5.527}, "sites": [["Co", "4a", 0, 0, 0], ["S", "8c", 0.3904, 0.3904, 0.3904]], "relaxed_in": "r²SCAN", "starting_structure": "a measured one from the Crystallography Open Database"}, "values": {"mean_linear_thermal_expansion_at_300_K_by_a_learned_potential_in_10⁻⁶/K": 10.3, "mean_linear_thermal_expansion_from_300_to_1000_K_by_a_learned_potential_in_10⁻⁶/K": 11.1, "mean_Grüneisen_parameter_at_300_K_by_a_learned_potential": 1.46, "thermal_pressure_coefficient_at_300_K_by_a_learned_potential_in_MPa/K": 3.8, "Reuss_bulk_modulus_at_300_K_by_a_learned_potential_in_GPa": "120.7 (and 125.8 at 0 K without vibrations)", "heat_capacity_at_constant_pressure_at_300_K_by_a_learned_potential_in_J/(K·mol_of_atoms)": 22.4, "thermal_expansion_along_a_at_300_K_by_a_learned_potential_in_10⁻⁶/K": 10.3, "thermal_expansion_along_b_at_300_K_by_a_learned_potential_in_10⁻⁶/K": 10.3, "thermal_expansion_along_c_at_300_K_by_a_learned_potential_in_10⁻⁶/K": 10.3}, "notes_on_the_results": {"notes": ["At 300 K the mean linear coefficient is 10.3 × 10⁻⁶/K. The mean coefficient is 5.1 at 100 K, 9.1 at 200 K, 10.8 at 400 K, 11.0 at 500 K, 11.2 at 700 K, 11.3 at 1000 K and 11.4 at 1300 K, and averages 11.1 from 300 to 1000 K. The modes and the stiffness are kept as at 0 K, so a real crystal's coefficient usually rises further when hot.", "At 300 K the coefficient is the mean Grüneisen parameter, 1.46, times the heat capacity, 2.61 J/(K cm³), over three times the bulk modulus, 123.2 GPa by Reuss's bound, all at the volume that zero-point motion gives at 0 K. The first two multiply to the thermal pressure coefficient, by which the pressure rises at fixed volume: 3.80 MPa/K.", "The lowest third of the modes, at 163 cm⁻¹ on average and with 72% of their kinetic energy on Co, have a Grüneisen parameter of 1.73, and add 4.4 × 10⁻⁶/K to the mean coefficient. For the middle third (247 cm⁻¹, 78% on S) those are 1.53 and 3.6, and for the highest (327 cm⁻¹, 94% on S) 1.05 and 2.3.", "Zero-point motion changes the static crystal's volume by +0.57%, and warming to 300 K by a further +0.57%. That takes the bulk modulus from the static crystal's 125.8 GPa to 120.7. The heat capacity at 300 K is 22.1 J/(K·mol of atoms) at constant volume, and 22.4 at constant pressure."]}, "run_times": {"this_calculation": ["The learned potential PET-OMat, relaxation (12 atoms): 10 s on 4 vCPUs (AMD EPYC).", "The learned potential PET-OMat, relaxation, and quasi-harmonic phonons in supercells (12-atom unit cell): 87 s on 4 vCPUs (AMD EPYC).", "Together these used 6.5 vCPU-minutes."]}}